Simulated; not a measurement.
{"formula": "Ho3GaS6", "space_group": "Cmc2_1", "property": "piezoelectric response", "method": {"name": "r²SCAN, from the Berry phases and stresses of strained cells, the Born charges and the vibrations at Γ, at 0 K", "program": "our DFT code", "known_error": "In our tests of r²SCAN on three crystals like wurtzite, d₃₃ was 2 to 20% from the measured one, and a soft crystal's coefficients, or those whose electrons' and atoms' parts largely cancel, can be much further off; none of those tests used our PAW files with 4f in the core."}, "notes": ["The coefficients are the independent ones of one domain, in Voigt's notation, with x along a and y in the plane of a and b. e is for a held strain, and d for a free crystal. Both change sign in the inverted crystal.", "The remaining notes are on the crystal's structure and ground state.", "Ho is calculated as trivalent, with its 4f electrons held in the core, so their moment and levels are left out. Its PAW file is pslibrary's, regenerated with an added f projector that was set by agreement with VASP.", "The gap in r²SCAN is usually too narrow, but the 4f levels that are left out, above all Pr's and Tb's, can really lie inside a wide gap, and make the real one narrower still."], "structure": {"cell": {"a": 10.622, "b": 13.193, "c": 6.415}, "sites": [["Ho", "4a", 0, 0.0978, 0], ["Ho", "8b", 0.1848, 0.4006, 0.0896], ["Ga", "4a", 0, 0.299, 0.626], ["S", "4a", 0, 0.2826, 0.275], ["S", "4a", 0, 0.4595, 0.7714], ["S", "8b", 0.1627, 0.0307, 0.2936], ["S", "8b", 0.1656, 0.2325, 0.8054]], "relaxed_in": "r²SCAN", "starting_structure": "a calculated one from the Materials Project"}, "values": {"largest_longitudinal_e_C_per_m2": 0.13, "largest_longitudinal_d_pC_per_N": 1.5, "largest_shear_d_pC_per_N": 2.7, "size_of_hydrostatic_d_pC_per_N": 0.9, "largest_longitudinal_g_mV_m_per_N": 13.4, "largest_thickness_coupling_k2_percent": 0.1, "largest_shear_thickness_coupling_k2_percent": 0.3, "largest_clamped_film_e31f_C_per_m2": 0.23, "largest_harvesting_figure_GPa": 0.46, "e_C_per_m2": {"e15": 0.07, "e24": -0.02, "e31": -0.09, "e32": -0.19, "e33": 0.13}, "d_pC_per_N": {"d15": 2.5, "d24": -0.6, "d31": -0.6, "d32": -1.9, "d33": 1.5}, "elastic_constants_GPa": {"C11": 148, "C12": 38.7, "C13": 45.1, "C22": 121, "C23": 36.2, "C33": 147, "C44": 26.4, "C55": 28.7, "C66": 26.1}}, "ground_state": {"method": "r²SCAN", "program": "our DFT code", "energy_above_hull_meV_per_atom": 0, "magnetic_order_without_4f_moments": "none"}, "notes_on_the_results": {"notes": ["The longitudinal e is largest in size along c, at +0.13 C/m². Of that, +0.29 comes from the electrons with the atoms held, and −0.16 from the atoms' shifts, to which the vibration at 336 cm⁻¹ (84% S and 14% Ga, by kinetic energy) gives −0.15.", "A plate's most nearly longitudinal thickness vibration has a coupling k² of up to 0.1%, with the plate's normal along c. Along it, the static permittivity with the cell held is 12.6, and the stiffness against stretching is 147 GPa. A shear thickness vibration's k² is up to 0.3%, with the normal along (x, y, z) = (0.00, 0.57, 0.82). Its motion is along (x, y, z) = (0.00, 0.91, −0.41), with an e of 0.12 C/m² in size and a stiffness at zero field of 43.6 GPa. The static permittivity along that normal is 12.5.", "In a film that its substrate holds in the plane, the transverse coefficient e₃₁,f, which is the charge on its faces for a stretch in the plane, is up to 0.23 C/m² in size, with the film's normal along c. With that normal, e₃₁,f is −0.23 C/m² for a stretch along (x, y, z) = (0.00, 1.00, 0.00), against −0.13 for one across that. Of the −0.23, −0.22 comes from the electrons with the atoms held, and −0.01 from the atoms' shifts. The harvesting figure e₃₁,f²/ε is up to 0.46 GPa, with the normal along c, where the film's relative permittivity is 12.6.", "In size, the largest longitudinal d is 1.5 pC/N, along c. The largest voltage coefficient g of a plate with electrodes on its faces, which is d over the free crystal's permittivity, both along its normal, is 13.4 mV m/N, along c. The largest shear coefficient of any cut is 2.7 pC/N in size, with the field along (x, y, z) = (0.00, 0.56, 0.83), and the shear in a plane that contains the field. The hydrostatic coefficient, which is the polarisation that an equal pressure on all sides gives, is 0.9 pC/N in size. For a field along the polar axis, in whichever sense gives the larger result, the least of the three principal strain coefficients is −1.5 pC/N."]}, "run_times": {"this_property": ["Our DFT code, r²SCAN DFPT Γ-point phonons, permittivity and Born charges with their ground state (20 atoms, 48 k-points, 288-point k-mesh for the field's response in a reduced basis): 16 min on 16 vCPUs (AMD EPYC).", "Our DFT code, r²SCAN single point with Berry-phase polarisation, 7 runs (20 atoms, 36 k-points): 41 to 77 s each on 4 vCPUs (Intel Xeon), summing to 8.1 min.", "Together these used 4.8 vCPU-hours."]}}